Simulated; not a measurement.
{"formula": "ZnV2O6", "space_group": "C2/m", "property": "dielectric response", "method": {"name": "r²SCAN perturbation theory, at 0 K", "program": "dft", "known_error": "In our tests against measurements, in r²SCAN, electronic permittivities over 5, in transition metals' compounds, were typically 16% too high (12 crystals), and static ones under 20 in those compounds were 13% off (10, mostly measured at room temperature)."}, "notes": ["The indices and the reflectance, at normal incidence, hold well below the gap and above the vibrations, and the polarisability is by Clausius and Mossotti's relation. A single permittivity is a mean over directions, and the single index and the reflectance follow from the mean electronic permittivity. The principal indices are listed lowest first, and the birefringence is their spread.", "Tensors have x along a and y in the plane of a and b, and a Born tensor is that of the atom at its site's listed position, with a row for each direction of the field. An element's sites are numbered in the structure's order.", "The listed frequencies are harmonic, at Γ and transverse, with each degenerate set given once. Stability away from Γ wasn't calculated.", "The remaining notes are on the crystal's structure and ground state.", "A measured crystal that otherwise matches it is reported with a distortion to a lower symmetry, which the calculated one lacks.", "In our tests on thirteen oxides of pentavalent V, the gap in r²SCAN was from 13% narrower than the measured one to 30% wider, and more often wider."], "values": {"static_permittivity": 18.9, "electronic_permittivity": 5.31, "ionic_permittivity": 13.6, "refractive_index": 2.3, "principal_refractive_indices": [2.157, 2.321, 2.426], "birefringence": 0.269, "reflectance_below_the_gap": 0.156, "electronic_polarisability_Å3_per_formula_unit": 14.1, "static_permittivity_tensor": [[18.7, 0, 3.8], [0, 26.8, 0], [3.8, 0, 11.1]], "electronic_permittivity_tensor": [[5.38, 0, -0.04], [0, 5.89, 0], [-0.04, 0, 4.66]], "born_charges_e": [{"site": "Zn", "mean": 2.78, "tensor": [[3.08, 0, -0.85], [0, 2.37, 0], [0.54, 0, 2.89]]}, {"site": "V", "mean": 5.05, "tensor": [[4.98, 0, 0.71], [0, 6.49, 0], [-0.21, 0, 3.67]]}, {"site": "O1", "mean": -1.9, "tensor": [[-3.44, 0, 0.54], [0, -0.96, 0], [0.53, 0, -1.3]]}, {"site": "O2", "mean": -2.69, "tensor": [[-1.23, 0, 0.45], [0, -5.44, 0], [0.69, 0, -1.41]]}, {"site": "O3", "mean": -1.84, "tensor": [[-1.85, 0, -1.27], [0, -1.27, 0], [-1.28, 0, -2.41]]}], "infrared_active_frequencies_cm-1": [74, 130, 180, 284, 286, 314, 374, 395, 523, 535, 824, 881], "permittivity_that_each_adds": [2.18, 3.68, 1.15, 0.13, 1.9, 0.09, 0.18, 0.2, 2.8, 0.32, 0.67, 0.28], "other_optical_frequencies_cm-1": [150, 173, 216, 271, 293, 304, 348, 435, 523, 732, 806, 950], "highest_polar_longitudinal_frequency_cm-1": 987}, "measured": ["The measured static permittivity is 14.6, by microwave dielectric measurement, on a sintered ceramic, for the crystal whose published structure has space group C2 (Lin et al., Journal of the European Ceramic Society, 2024).", "A static permittivity can change greatly with temperature where a phonon is soft.", "Measured: highest zone-centre phonon 914 cm⁻¹ (powder, Raman)."], "structure": {"cell": {"a": 9.265, "b": 3.478, "c": 6.632, "beta": 110.34}, "sites": [["Zn", "2a", 0, 0, 0], ["V", "4i", 0.1959, 0, 0.6607], ["O", "4i", 0.0379, 0, 0.7276], ["O", "4i", 0.3059, 0, 0.4325], ["O", "4i", 0.3458, 0, 0.8888]], "relaxed_in": "r²SCAN", "starting_structure": "a calculated one from the Materials Project"}, "ground_state": {"method": "r²SCAN", "program": "dft", "energy_above_hull_meV_per_atom": 4, "magnetic_order": "none"}, "notes_on_the_results": {"notes": ["Of the 13.6 that the ions add to the mean permittivity, 3.68 comes from the vibration at 130 cm⁻¹ (kinetic energy 73% Zn and 20% O), 2.80 from that at 523 cm⁻¹ (85% O and 15% V) and 2.18 from that at 74 cm⁻¹ (75% Zn, 15% V and 10% O). The polar vibrations' mean frequency, weighted by what each adds and taken over inverse squares, is 140 cm⁻¹.", "The lowest optical vibration's kinetic energy is 75% Zn, 15% V and 10% O, and the highest one's 83% O and 17% V.", "The structure's symmetry forbids piezoelectricity."]}, "run_times": {"this_property": ["r²SCAN DFPT Γ-point phonons, permittivity and Born charges with their ground state (9 atoms, 144 k-points, 576-point k-mesh for the field's response in a reduced basis): 6.8 min on 16 vCPUs (AMD EPYC)."]}}